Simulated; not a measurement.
{"formula": "Ba2ZnSe2F2", "space_group": "P-4m2", "property": "second-order optical susceptibility", "method": {"name": "r²SCAN perturbation theory to third order, for the electrons at low frequency with the ions held", "program": "The DFT code, with our own scripts for the figures over directions", "known_error": "In our tests on 17 crystals with gaps over 1.5 eV in r²SCAN, a main entry was typically 15% from the one measured with infrared light and at worst 3 times it, in NaNO₂, and small entries were far rougher."}, "notes": ["The response has local fields but no excitons, and keeps r²SCAN's own gap, which is about 2.3 eV on its k-mesh, though a mesh can miss the band edges.", "d is half of χ⁽²⁾, in Voigt's notation with x, y and z along a, b and c. Symmetry, and Kleinman's at low frequency, gives the entries that aren't listed, and all change sign in the inverted crystal.", "A powder's d is Kurtz and Perry's root mean square over orientations, which ignores phase matching. The largest d is a size, without its sign.", "The remaining notes are on the crystal's structure and ground state.", "The gap in r²SCAN is typically 20 to 30% too narrow, by our tests."], "values": {"powder_d_pm_per_V": 2.57, "largest_d_with_pump_and_harmonic_polarised_alike_pm_per_V": 3.51, "light_polarised_for_that_d": "at θ = 55° from z and φ = 0° from x", "d_pm_per_V": {"d31": 3.04}, "refractive_indices_for_light_polarised": {"across c": 2.21, "along c": 1.985}, "miller_ratio_pm_per_V": 0.056}, "structure": {"cell": {"a": 4.223, "c": 9.198}, "sites": [["Ba", "2g", 0, 0.5, 0.3296], ["Zn", "1a", 0, 0, 0], ["Se", "2g", 0, 0.5, 0.8485], ["F", "1c", 0.5, 0.5, 0.5], ["F", "1d", 0, 0, 0.5]], "relaxed_in": "r²SCAN", "starting_structure": "a calculated one from the Open Quantum Materials Database"}, "ground_state": {"method": "r²SCAN", "program": "dft", "energy_above_hull_meV_per_atom": 20, "magnetic_order": "none"}, "notes_on_the_results": {"notes": ["Miller's ratio is the powder's d over the cube of the mean linear susceptibility. The run bounds its own numerical error at 0.01 pm/V in an entry of d."]}, "run_times": {"this_property": ["r²SCAN DFPT Raman tensors and χ⁽²⁾ with their ground state (7 atoms, 108 k-points, 256-point k-mesh for the density and further k-points of its own for the field's response): 1.8 min on 16 vCPUs (Intel Xeon)."]}}